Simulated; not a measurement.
{"formula": "Mn5Si3O12", "space_group": "Ia-3d", "property": "magnetic order and moments", "units": {"net spin moment": "μB per formula unit", "spin moment of Mn": "μB"}, "notes": ["An atom's calculated moment is the spin within a sphere whose radius is about 0.4 of its shortest bond. That isn't what is measured: in an ionic crystal it leaves out part of the ion's spin, a tenth in one test. So no difference from a measured moment is worked out.", "The measured volume is a single paper's, mostly at room temperature, and other papers' can differ from it by 1 or 2%.", "A ground state's magnetic order is among collinear orders.", "A ground state's net spin moment is of the spins alone.", "A ground state's spin moment of Mn is of the spin within an atomic sphere.", "A hybrid's magnetic order is among a few collinear orders from r²SCAN's search.", "The starting structure is a measured one from the Crystallography Open Database, with 80 atoms in the primitive cell.", "The ground states with a U are in r²SCAN+U (U = 1.7 eV on Mn) and PBE+U (U = 3.9 eV on Mn).", "Each ground state has the lowest of a few collinear magnetic orders, which needn't be the real crystal's.", "A method without structure_from relaxed the crystal itself. Its time sums all of its runs on this crystal, with any search of magnetic orders. A method with structure_from starts from that ground state, whose runs its time leaves out, and so does one with relaxed_again_from, which then relaxes the crystal by its own method. Runs on elements and free atoms, which many crystals share, are mostly left out too. Machines differ, so like runs' times can differ severalfold. K-points are counted before symmetry."], "notes_on_several_methods": [{"methods": ["AM05", "rev-vdW-DF2", "vdW-DF-cx", "vdW-DF3-opt2"], "note": "The ground state's runs didn't search the filling of the open d or f shell, so a state of lower energy, perhaps with a gap, may have been missed."}], "caution": "Some of these results are doubtful; see the notes after them.", "calculated": {"the local density approximation": [{"method": "LDA", "program": "our DFT code", "values": {"magnetic order": "ferrimagnetic", "net spin moment": 0.0, "spin moment of Mn": 4.15}, "volume_above_measured_percent": -4.3, "vCPU_hours": 36, "longest_run": "Our DFT code, LDA relaxation (80 atoms, 4×4×4 k-mesh, spin-polarised, 15 steps): 15 min on 16 vCPUs (AMD EPYC)", "notes_on_the_results": {"notes": ["Its relaxed structure has space group C2/c, to within 0.1 Å."]}}], "GGAs": [{"method": "AM05", "program": "VASP 6.6.1", "qualified_as": {"magnetic order": "undecided"}, "values": {"magnetic order": "ferrimagnetic", "net spin moment": 3.0, "spin moment of Mn": 4.23}, "volume_above_measured_percent": -0.6}, {"method": "BLYP", "program": "our DFT code", "qualified_as": {"net spin moment": "in its own antiferromagnetic order"}, "values": {"magnetic order": "antiferromagnetic", "net spin moment": 0.0, "spin moment of Mn": 4.32}, "volume_above_measured_percent": 6.6, "vCPU_hours": 33, "longest_run": "Our DFT code, BLYP relaxation (80 atoms, 4×4×4 k-mesh, spin-polarised, 12 steps): 8.8 min on 16 vCPUs (Intel Xeon)", "notes_on_the_results": {"notes": ["Its relaxed structure has space group Iba2."]}}, {"method": "PBE", "program": "our DFT code", "qualified_as": {"net spin moment": "in its own antiferromagnetic order"}, "values": {"magnetic order": "antiferromagnetic", "net spin moment": 0.0, "spin moment of Mn": 4.3}, "volume_above_measured_percent": 3.5, "vCPU_hours": 33, "longest_run": "Our DFT code, PBE relaxation (80 atoms, 4×4×4 k-mesh, spin-polarised, 13 steps): 13 min on 16 vCPUs (Intel Xeon)", "notes_on_the_results": {"notes": ["Its relaxed structure has space group I4_1/acd, to within 0.1 Å."]}}, {"method": "PBEsol", "program": "our DFT code", "qualified_as": {"magnetic order": "undecided", "net spin moment": "in its own antiferromagnetic order"}, "values": {"magnetic order": "antiferromagnetic", "net spin moment": 0.0, "spin moment of Mn": 4.24}, "volume_above_measured_percent": -0.9, "vCPU_hours": 30, "longest_run": "Our DFT code, PBEsol single point (80 atoms, 3×3×3 k-mesh, spin-polarised, light settings): 8.2 min on 16 vCPUs (Intel Xeon)"}, {"method": "revPBE", "program": "our DFT code", "qualified_as": {"magnetic order": "undecided"}, "values": {"magnetic order": "ferrimagnetic", "net spin moment": 3.0, "spin moment of Mn": 4.34}, "volume_above_measured_percent": 6.2, "vCPU_hours": 31, "longest_run": "Our DFT code, revPBE relaxation (80 atoms, 4×4×4 k-mesh, spin-polarised, 13 steps): 11 min on 16 vCPUs (Intel Xeon)"}, {"method": "RPBE", "program": "our DFT code", "qualified_as": {"magnetic order": "undecided"}, "values": {"magnetic order": "ferrimagnetic", "net spin moment": 3.0, "spin moment of Mn": 4.35}, "volume_above_measured_percent": 7.1, "vCPU_hours": 34, "longest_run": "Our DFT code, RPBE relaxation (80 atoms, 4×4×4 k-mesh, spin-polarised, 13 steps): 15 min on 16 vCPUs (Intel Xeon)"}], "GGAs with dispersion forces": [{"method": "BEEF-vdW", "program": "VASP 6.6.1", "qualified_as": {"magnetic order": "undecided"}, "values": {"magnetic order": "ferrimagnetic", "net spin moment": 3.0, "spin moment of Mn": 4.36}, "volume_above_measured_percent": 4.4}, {"method": "PBE+D3", "program": "our DFT code", "qualified_as": {"magnetic order": "undecided", "net spin moment": "in its own antiferromagnetic order"}, "caution": "Some of these results are doubtful; see the notes after them.", "values": {"magnetic order": "antiferromagnetic", "net spin moment": 0.0, "spin moment of Mn": 4.27}, "volume_above_measured_percent": 0.8, "vCPU_hours": 31, "longest_run": "Our DFT code, PBE+D3 relaxation (80 atoms, 4×4×4 k-mesh, spin-polarised, 12 steps): 7.3 min on 16 vCPUs (AMD EPYC)"}, {"method": "rev-vdW-DF2", "program": "VASP 6.6.1", "qualified_as": {"magnetic order": "undecided"}, "values": {"magnetic order": "ferrimagnetic", "net spin moment": 3.0, "spin moment of Mn": 4.25}, "volume_above_measured_percent": 0.6}, {"method": "revPBE+D3", "program": "our DFT code", "qualified_as": {"magnetic order": "undecided", "net spin moment": "in its own antiferromagnetic order"}, "caution": "Some of these results are doubtful; see the notes after them.", "values": {"magnetic order": "antiferromagnetic", "net spin moment": 0.0, "spin moment of Mn": 4.29}, "volume_above_measured_percent": 0.9, "vCPU_hours": 32, "longest_run": "Our DFT code, revPBE+D3 single point with band energies (80 atoms, 4×4×4 k-mesh, bands at 40 k-points, spin-polarised): 8.3 min on 16 vCPUs (Intel Xeon)"}, {"method": "rVV10", "program": "VASP 6.6.1", "qualified_as": {"magnetic order": "undecided"}, "values": {"magnetic order": "ferrimagnetic", "net spin moment": 3.0, "spin moment of Mn": 4.29}, "volume_above_measured_percent": 3.6}, {"method": "vdW-DF-cx", "program": "VASP 6.6.1", "qualified_as": {"magnetic order": "undecided"}, "values": {"magnetic order": "ferrimagnetic", "net spin moment": 3.0, "spin moment of Mn": 4.25}, "volume_above_measured_percent": -0.4}, {"method": "vdW-DF2", "program": "VASP 6.6.1", "qualified_as": {"magnetic order": "undecided"}, "values": {"magnetic order": "ferrimagnetic", "net spin moment": 3.0, "spin moment of Mn": 4.34}, "volume_above_measured_percent": 7.8}, {"method": "vdW-DF3-opt2", "program": "VASP 6.6.1", "qualified_as": {"magnetic order": "undecided"}, "values": {"magnetic order": "ferrimagnetic", "net spin moment": 3.0, "spin moment of Mn": 4.24}, "volume_above_measured_percent": 0.1}], "meta-GGAs": [{"method": "LAK", "program": "VASP 6.6.1", "qualified_as": {"magnetic order": "undecided"}, "values": {"magnetic order": "ferromagnetic", "net spin moment": 23.0, "spin moment of Mn": 4.42}, "volume_above_measured_percent": 2.5}, {"method": "r²SCAN", "program": "our DFT code", "qualified_as": {"magnetic order": "undecided"}, "caution": "Some of these results are doubtful; see the notes after them.", "values": {"magnetic order": "ferromagnetic", "net spin moment": 23.0, "spin moment of Mn": 4.34}, "volume_above_measured_percent": 0.5, "vCPU_hours": 69, "longest_run": "Our DFT code, r²SCAN single point (80 atoms, 3×3×3 k-mesh, spin-polarised, light settings): 13 min on 16 vCPUs (AMD EPYC)", "notes_on_the_results": {"notes": ["Another order, which lay 2.9 meV per Mn below parallel spins in the rougher runs, has no final run on this state's structure. So their lead may be smaller, and none is counted."]}}, {"method": "r²SCAN+D3", "program": "our DFT code", "caution": "Some of these results are doubtful; see the notes after them.", "values": {"magnetic order": "ferrimagnetic", "net spin moment": 0.0, "spin moment of Mn": 4.35}, "volume_above_measured_percent": -0.8, "vCPU_hours": 65, "longest_run": "Our DFT code, r²SCAN+D3 relaxation (160 atoms, 16 k-points, spin-polarised, 11 steps): 25 min on 16 vCPUs (AMD EPYC)", "notes_on_the_results": {"notes": ["The order that is lowest in the list has no final run to set against this one, so the pattern of the opposed spins is in doubt."]}}, {"method": "r²SCAN+D4", "program": "our DFT code", "qualified_as": {"magnetic order": "undecided"}, "caution": "Some of these results are doubtful; see the notes after them.", "values": {"magnetic order": "ferromagnetic", "net spin moment": 23.0, "spin moment of Mn": 4.36}, "volume_above_measured_percent": -0.6, "vCPU_hours": 66, "longest_run": "Our DFT code, r²SCAN+D4 relaxation (160 atoms, 16 k-points, spin-polarised, 12 steps): 20 min on 16 vCPUs (AMD EPYC)", "notes_on_the_results": {"notes": ["Another order, which lay 3.4 meV per Mn below parallel spins in the rougher runs, has no final run on this state's structure. So their lead may be smaller, and none is counted."]}}, {"method": "r²SCAN+rVV10", "program": "our DFT code", "qualified_as": {"magnetic order": "undecided"}, "caution": "Some of these results are doubtful; see the notes after them.", "values": {"magnetic order": "ferromagnetic", "net spin moment": 23.0, "spin moment of Mn": 4.36}, "volume_above_measured_percent": -0.8, "vCPU_hours": 56, "longest_run": "Our DFT code, r²SCAN+rVV10 relaxation (160 atoms, 16 k-points, spin-polarised, 12 steps): 19 min on 16 vCPUs (AMD EPYC)", "notes_on_the_results": {"notes": ["Another order, which lay 3.4 meV per Mn below parallel spins in the rougher runs, has no final run on this state's structure. So their lead may be smaller, and none is counted."]}}, {"method": "SCAN", "program": "VASP 6.6.1", "qualified_as": {"magnetic order": "undecided"}, "values": {"magnetic order": "ferrimagnetic", "net spin moment": 13.0, "spin moment of Mn": 4.37}, "volume_above_measured_percent": -0.2}], "functionals with a Hubbard U": [{"method": "PBE+U", "program": "our DFT code", "qualified_as": {"net spin moment": "in its own antiferromagnetic order"}, "values": {"magnetic order": "antiferromagnetic", "net spin moment": 0.0, "spin moment of Mn": 4.4}, "volume_above_measured_percent": 5.1, "vCPU_hours": 20, "longest_run": "Our DFT code, PBE+U search for the lowest filling of the orbitals (80 atoms, 2×2×2 k-mesh, spin-polarised, light settings): 9.7 min on 32 vCPUs (AMD EPYC)"}, {"method": "r²SCAN+U", "program": "our DFT code", "qualified_as": {"magnetic order": "undecided"}, "values": {"magnetic order": "ferromagnetic", "net spin moment": 23.0, "spin moment of Mn": 4.4}, "volume_above_measured_percent": 1.0, "vCPU_hours": 26, "longest_run": "Our DFT code, r²SCAN+U search for the lowest filling of the orbitals (80 atoms, 2×2×2 k-mesh, spin-polarised, light settings): 19 min on 32 vCPUs (Intel Xeon)"}], "hybrid functionals": [{"method": "B3LYP", "program": "our DFT code", "qualified_as": {"magnetic order": "undecided"}, "values": {"magnetic order": "ferromagnetic", "net spin moment": 23.0, "spin moment of Mn": 4.38}, "volume_above_measured_percent": 3.4, "vCPU_hours": 105, "longest_run": "Our DFT code, B3LYP single point (80 atoms, 8 k-points, spin-polarised): 20 min on 32 vCPUs (AMD EPYC)"}, {"method": "HSE06", "program": "our DFT code", "qualified_as": {"magnetic order": "undecided"}, "values": {"magnetic order": "ferromagnetic", "net spin moment": 23.0, "spin moment of Mn": 4.39}, "volume_above_measured_percent": 0.7, "vCPU_hours": 106, "longest_run": "Our DFT code, HSE06 single point (80 atoms, 8 k-points, spin-polarised): 31 min on 32 vCPUs (AMD EPYC)"}, {"method": "HSE06+D3", "program": "our DFT code", "qualified_as": {"magnetic order": "undecided"}, "caution": "Some of these results are doubtful; see the notes after them.", "values": {"magnetic order": "ferromagnetic", "net spin moment": 23.0, "spin moment of Mn": 4.39}, "volume_above_measured_percent": -1.8, "vCPU_hours": 70, "longest_run": "Our DFT code, HSE06+D3 single point (80 atoms, 4 k-points, spin-polarised): 16 min on 32 vCPUs (Intel Xeon)"}, {"method": "HSEsol", "program": "our DFT code", "qualified_as": {"magnetic order": "undecided"}, "values": {"magnetic order": "ferromagnetic", "net spin moment": 23.0, "spin moment of Mn": 4.37}, "volume_above_measured_percent": -1.9, "vCPU_hours": 226, "longest_run": "Our DFT code, HSEsol relaxation (80 atoms, 8 k-points, spin-polarised, 6 steps): 1.8 h on 32 vCPUs (Intel Xeon)"}, {"method": "PBE0", "program": "our DFT code", "qualified_as": {"magnetic order": "undecided"}, "values": {"magnetic order": "ferromagnetic", "net spin moment": 23.0, "spin moment of Mn": 4.39}, "volume_above_measured_percent": 0.6, "vCPU_hours": 108, "longest_run": "Our DFT code, PBE0 single point (80 atoms, 8 k-points, spin-polarised): 25 min on 32 vCPUs (Intel Xeon)"}, {"method": "r²SCAN0", "program": "our DFT code", "qualified_as": {"magnetic order": "undecided"}, "values": {"magnetic order": "ferromagnetic", "net spin moment": 23.0, "spin moment of Mn": 4.42}, "volume_above_measured_percent": -1.1, "vCPU_hours": 119, "longest_run": "Our DFT code, r²SCAN0 relaxation (80 atoms, 8 k-points, spin-polarised, 8 steps): 32 min on 32 vCPUs (Intel Xeon)"}, {"method": "r²SCANh", "program": "our DFT code", "qualified_as": {"magnetic order": "undecided"}, "values": {"magnetic order": "ferromagnetic", "net spin moment": 23.0, "spin moment of Mn": 4.38}, "volume_above_measured_percent": -0.2, "vCPU_hours": 117, "longest_run": "Our DFT code, r²SCANh single point (80 atoms, 8 k-points, spin-polarised): 39 min on 32 vCPUs (Intel Xeon)"}]}, "without_a_value": [{"methods": ["optB86b-vdW in VASP", "optB88-vdW in VASP", "revTPSS in VASP"], "why": "It gave no result. It was stopped before it finished."}, {"methods": ["OFR2 in VASP"], "why": "Our set-up doesn't run it."}], "notes_on_the_results": {"notes_on_several_methods": [{"methods": ["PBEsol", "PBE+D3", "revPBE+D3", "r²SCAN+D3", "r²SCAN+D4", "r²SCAN+rVV10", "PBE+U", "r²SCAN+U", "HSE06+D3"], "note": "Its relaxed structure has space group I4_1/a."}, {"methods": ["revPBE", "RPBE", "BEEF-vdW", "rVV10", "vdW-DF2", "LAK", "SCAN"], "note": "Its relaxed structure has space group I4_1/acd."}, {"methods": ["PBE+D3", "revPBE+D3", "r²SCAN+D3", "HSE06+D3"], "note": "D3's coefficients change steeply with this crystal's size, which may have given it a false cell, energy, modulus or magnetic order."}, {"methods": ["r²SCAN in our DFT code", "B3LYP", "HSE06", "HSEsol", "PBE0", "r²SCAN0", "r²SCANh"], "note": "Its relaxed structure has space group C2/c."}]}}